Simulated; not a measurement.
{"formula": "NdNiIn4", "space_group": "Cmcm", "property": "electric field gradients and quadrupole couplings", "method": {"name": "r²SCAN", "program": "our DFT code", "known_error": "In our tests on 74 crystals, 83 quadrupole couplings of various elements lay typically 10% from the measured ones, and within 25% four times in five, though small ones can be far off."}, "notes": ["The gradients are for atoms at rest. Vzz is the tensor's principal value of largest size. A coupling is the size of eQVzz/h, for the isotope's tabulated quadrupole moment Q (Stone, IAEA, INDC(NDS)-0833, 2021). A site's number counts its element's sites in the structure's order.", "Spin–orbit coupling is left out, which can move the gradients at and beside In. In our tests it moved some heavy elements' by next to nothing, and Bi's in Bi₂Se₃ by over half.", "The gradient at Ni is less sure than the known error says. In our repeats of gradients over 0.3 × 10²¹ V/m² that passed our other checks, our DFT code's and VASP's sizes differed by over a quarter at 17 of 48 sites of Ni and 12 of 44 of Ir, against 4% of all others.", "In our tests on five metals of lanthanides with 4f in the core, each relaxed in both codes, our DFT code's and VASP's gradients at atoms other than the lanthanide and Pt differed by up to a quarter, and small ones and their asymmetries by more.", "Any hyperfine field from the 4f moments of Nd is left out.", "The remaining notes are on the crystal's structure and ground state.", "Nd is calculated as trivalent, with its 4f electrons held in the core, so their moment and levels are left out. Its PAW file is pslibrary's, regenerated with an added f projector that was set by agreement with VASP."], "caution": "Some of these results are doubtful; see the notes after them.", "structure": {"cell": {"a": 4.442, "b": 16.765, "c": 7.217}, "sites": [["Nd", "4c", 0, 0.3826, 0.25], ["Ni", "4c", 0, 0.726, 0.25], ["In", "4a", 0, 0, 0], ["In", "4c", 0, 0.5753, 0.25], ["In", "8f", 0, 0.189, 0.0482]], "relaxed_in": "r²SCAN", "starting_structure": "a calculated one from the Materials Project"}, "values": {"sites": {"Nd": {"Vzz_1e21_V_per_m2": null}, "Ni": {"Vzz_1e21_V_per_m2": -1.37, "asymmetry": 0.47, "isotope": "61Ni", "quadrupole_coupling_size_MHz": 5.38, "highest_NQR_line_MHz": 2.79}, "In1": {"Vzz_1e21_V_per_m2": 8.3, "asymmetry": 0.72, "Vzz_axis": "at 46° to its shortest bond (to In)", "isotope": "115In", "quadrupole_coupling_size_MHz": 155, "highest_NQR_line_MHz": 24.7}, "In2": {"Vzz_1e21_V_per_m2": -16.6, "asymmetry": 0.24, "Vzz_axis": "along b (towards a neighbouring Ni)", "isotope": "115In", "quadrupole_coupling_size_MHz": 311, "highest_NQR_line_MHz": 51.6}, "In3": {"Vzz_1e21_V_per_m2": 9.49, "asymmetry": 0.79, "Vzz_axis": "at 51° to its shortest bond (to Ni)", "isotope": "115In", "quadrupole_coupling_size_MHz": 177, "highest_NQR_line_MHz": 28.0}}}, "ground_state": {"method": "r²SCAN", "program": "our DFT code", "energy_above_hull_meV_per_atom": 3, "magnetic_order_without_4f_moments": "none"}, "notes_on_the_results": {"notes": ["In 10²¹ V/m², Vzz comes out as +7.04 (asymmetry 0.05) at Nd. That isn't given as a value, since the 4f electrons are frozen as a round shell, which leaves out their own gradient.", "By Löwdin's projections, In1's p orbital along the axis of Vzz holds 0.59 electrons, and the two across it 0.72 each on average; In2's p orbital along the axis of Vzz holds 0.80 electrons, and the two across it 0.62 each on average; In3's p orbital along the axis of Vzz holds 0.67 electrons, and the two across it 0.79 each on average. These counts move charge from anions to cations, so they compare only between sites with like neighbours, and to about 0.03 electron. In our tests an imbalance of under 0.2 electron followed the gradient poorly.", "At Ni, a coarser mesh of k-points may change the gradient by up to a quarter, or by 0.04 × 10²¹ V/m² where it is small."]}, "run_times": {"this_property": ["Our DFT code, r²SCAN single point with electric field gradients, 2 runs (12 atoms): 15 s (360 k-points) and 20 s (756 k-points) on 16 vCPUs (AMD EPYC).", "Our DFT code, r²SCAN single point (12 atoms, 360 k-points): 19 s on 16 vCPUs (AMD EPYC).", "Together these used 14 vCPU-minutes."]}}